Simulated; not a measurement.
{"formula": "YCo2B2", "space_group": "C2/c", "property": "orbital make-up of the electronic states", "method": {"name": "r²SCAN, with Löwdin's projections of the states", "program": "our DFT code", "known_error": "In our tests on 61 crystals, our DFT code and VASP agreed within 0.05 eV on a centre and 1 point on a share nine times in ten, but another choice of orbitals often changes a share by 10 to 60% of itself, and typically moves a centre by 0.1 eV, or by 0.3 for an early metal's d and 0.7 for a metal's p."}, "notes": ["Our DFT code projects the states on free atoms' orbitals, made orthogonal by Löwdin's method, and our own script averages over energy, so counts and shares are approximate.", "A shell's centre is the mean energy of the middle 80% of its filled states, over all its element's atoms, and its marks are the means around their 10% and 90% points. Its count includes its share of the bonds, so a formally empty shell has one too.", "Energies are from the Fermi level, and states are counted down to −12 eV, or −17 for Y 4d and B 2p. A shell may have gaps between its marks, so its centre is a mean and needn't be a level. Weight in a distant band can pull a mark far out, and the centre too.", "Densities of states are of both spins, and are converged to about 5%, except beside narrow peaks and in dips. Those at the Fermi level are averaged over about 0.1 eV, so beside a steep edge they take in its tail.", "The rest of the states lies in shells that aren't named, such as most elements' outer s, or in no orbital, as between the atoms. Most metals' empty p shells aren't projected on, so their neighbours' counts and shares take in part of that weight.", "The d shell of Y is wide enough to take in part of the neighbours' states, so its weight in the filled states and at the Fermi level can be too high.", "The remaining notes are on the crystal's structure and ground state.", "r²SCAN puts the magnetic metals Cr, Fe and Co too low in energy beside many of their compounds, so one that has been made can seem unstable, most of all where that element is among its competing phases."], "caution": "The crystal's structure or ground state is in some doubt; see the notes after the results.", "structure": {"cell": {"a": 8.406, "b": 5.046, "c": 6.975, "beta": 127.26}, "sites": [["Y", "4e", 0, 0.1242, 0.25], ["Co", "8f", 0.1303, 0.3967, 0.701], ["B", "8f", 0.164, 0.333, 0.0161]], "relaxed_in": "r²SCAN", "starting_structure": "a guess, made by putting other elements into another crystal's structure, and relaxing or resizing it with learned potentials"}, "values": {"filled_shells": {"Y 4d": {"electrons_per_atom": 2.1, "centre_eV": -2.81, "lower_mark_eV": -7.7, "upper_mark_eV": -0.5}, "Co 3d": {"electrons_per_atom": 7.8, "centre_eV": -1.99, "lower_mark_eV": -4.2, "upper_mark_eV": -0.6}, "B 2p": {"electrons_per_atom": 2.6, "centre_eV": -3.78, "lower_mark_eV": -7.1, "upper_mark_eV": -1.1}}, "states_at_the_fermi_level_per_eV_per_atom": 0.24, "mean_states_per_eV_per_atom_in_ranges_from_the_fermi_level": {"−1.5 to 0 eV": 1.05, "−0.3 to 0 eV": 0.5, "0 to 0.3 eV": 0.37, "0 to 1.5 eV": 0.42}, "shares_at_the_fermi_level_percent": {"Co 3d": 60, "B 2p": 18, "Y 4d": 15, "the rest": 7}, "states_at_the_fermi_level_per_eV_per_atom_of_its_element": {"Y 4d": 0.18, "Co 3d": 0.35, "B 2p": 0.11}}, "ground_state": {"method": "r²SCAN", "program": "our DFT code", "energy_above_hull_meV_per_atom": 77, "magnetic_order": "antiferromagnetic"}, "notes_on_the_results": {"notes": ["Within 1.5 eV of the Fermi level the density of states, per eV and atom and averaged over about 0.1 eV, is highest (1.55) at −1.30 eV. It stays above half of that from −2.28 to −0.43 eV, which reaches beyond those 1.5 eV. Within 1.5 eV of the Fermi level it is lowest (0.18) at +0.55 eV.", "The remaining notes are on the crystal's structure and ground state.", "The crystal lies 77 meV per atom above another structure of this formula, a measured one (COD 1511008) in space group I4/mmm.", "DFT often gives a metal weak moments that the real one lacks, so this one's may not be real."]}, "run_times": {"this_property": ["Our DFT code, r²SCAN single point with density of states (20 atoms, 252 k-points, 1,300-point k-mesh for the density of states, spin-polarised): 2.6 min on 16 vCPUs (Intel Xeon)."]}}